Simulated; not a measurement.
{"fragment": "Ru(Me-amd)", "formula": "RuC4H9N2", "abbreviations": {"Me-amd": "N,N'-dimethylacetamidinate, C4H9N2"}, "face": "CsCl-type RuSi(110)", "about": "Part of a network of reactions for the thermal atomic layer deposition of RuSi on itself. The slab was cut from the crystal at rev-vdW-DF2's lattice (a = 2.931 Å), and is 6.3 Å thick, with its lowest 50% of atoms held and Ru and Si outermost. In rev-vdW-DF2 it had the lowest surface energy of 8 endings of 5 low-index faces that aren't polar, each in its smallest cell, at chemical potentials midway between those of the film's equilibria with its two neighbouring solids. In rev-vdW-DF2's tests of this slab with Cl, CO and an adatom, a finer k-mesh than the energies' moved an energy of adsorption by up to 0.03 eV (1.5%), a wider cell (where the site was the same) by 0.02 eV (1.1%), and more held layers by 0.04 eV (2.2%), where the percentages are of those energies' mean size. The film is taken to be this form of the crystal, though it may grow in another, or be amorphous.", "method": "Plane-wave PAW DFT. rev-vdW-DF2 made the structures and vibrations, from starts that learned potentials proposed, and r²SCAN+rVV10, optB88-vdW and RPBE are single points on those structures. optB88-vdW is close kin to rev-vdW-DF2, so their agreement shows little, and RPBE has no dispersion, so it binds large fragments too weakly. A star marks what is adsorbed. Each fragment is alone in its cell on a clean face, where a film that grows is crowded and rough. Energies are electronic, with no zero-point energy unless they say so. The slab is Ru32Si32, with its lowest 32 atoms held, in a cell of 0.97 nm² by 25 Å, with a dipole correction. Its k-mesh is 2×2 shifted for structures and 3×3 for energies, which are extrapolated from a Gaussian smearing of 0.2 eV. Each energy had a search for lower electronic states. rev-vdW-DF2's also tested for a magnet, and the other methods have spin only where it found one. Free molecules and solids were relaxed in rev-vdW-DF2 too, in cells and meshes of their own, and each method has one cutoff for them and the slab. Atoms count as bonded within 1.22 times the sum of their covalent radii plus 0.1 Å, and hollows of different stacking aren't told apart. Wavenumbers are with the slab held still, so by the reduced mass the stretch of a bond to one of its atoms is too low, by up to about half where that atom is much the lighter.", "search": "The learned potential PET-MAD relaxed 112 starts, which were made by docking it at random sites. It then tried 96 changes to the lowest. Another learned potential relaxed 144 more starts. DFT relaxed 5 of the proposed structures.", "known_errors": ["Against 9 binding energies of H, O and small molecules on Ru, Rh and Ir, derived from measurements, the mean absolute error was 0.33 eV (29% of the mean size) in rev-vdW-DF2, 0.49 (43%) in r²SCAN+rVV10, 0.33 (29%) in optB88-vdW and 0.29 (25%) in RPBE. In rev-vdW-DF2, all of them were too strong. RPBE's error is mostly that of NH₃ and two alkanes, which it binds too weakly or not at all. In rev-vdW-DF2, 7 differences between them of over 0.2 eV (0.61 on average) were 25% off, and 100% had the right sign. So rev-vdW-DF2 missed our pass mark (0.2 eV and 25%, with differences under 50% off and 85% right in sign). Trends between faces are barely tested. No measured case had a halogen, a precursor or a large ligand, or was on Mo or a compound.", "In all 26 whole reactions that were checked against tabulated enthalpies (of metal halides, carbonyls and RuO₄), all four methods put the way from the gaseous precursor to the film too far uphill, by a mean 1.6 to 1.9 eV a molecule (47% to 57% of the mean size). Their spread doesn't show this error, and how it's shared among the steps is unknown.", "A random 75 early fragments were searched again, about three times as hard and from another seed. In rev-vdW-DF2 that found a state over 0.1 eV lower (3% of a mean formation energy) in 6 of them, by at most 0.8 eV. The larger ones among them had had about 50 to 65 starts on PET-MAD, where later ones have 112."], "first_starts_that_became_something_else_on_PET-MAD": {"RuH(CH3NC(CH3)NCH2)*": 2, "Ru* + Me-amd*": 1}, "formation_energy_eV": {"reaction": "Ru(solid) + 4 CH4(g) + 2 NH3(g) → Ru(Me-amd)* + 6.5 H2(g)", "rev-vdW-DF2": 4.72, "r²SCAN+rVV10": 5.16, "optB88-vdW": 4.53, "RPBE": 6.4, "range": "1.87 eV, 36% of their mean size (0.63 eV without RPBE)", "signs": "agree"}, "in_rev-vdW-DF2": {"bonded": "Ru to 2 Ru and 2 Si", "bonds_to_the_slab_Å": {"Ru1–Si(s)": [2.35, 2.35], "Ru1–Ru(s)": [2.45, 2.96]}, "own_bonds_Å": {"Ru1–N6": 2.09, "C2–N6": 1.44, "Ru1–C7": 2.48, "N6–C7": 1.34, "C7–C8": 1.5, "Ru1–N12": 2.09, "C7–N12": 1.34, "N12–C13": 1.44}, "bader_charge_e": -0.2, "bader_charges_e": {"Ru1": 0.09, "C2": 0.35, "N6": -1.08, "C7": 0.98, "C8": 0.01, "N12": -1.07, "C13": 0.35}, "work_function_eV": {"clean": 5.14, "with_it": 4.06}, "d_band_centre_of_the_bonded_atoms_when_clean_eV": -1.33, "largest_move_of_a_slab_atom_Å": 0.21, "wavenumbers_cm-1": "26 41 57 72 80 134 142 167 188 191 221 244 249 291 345 396 517 545 553 776 917 998 1040 1056 1067 1111 1132 1180 1340 1351 1374 1393 1399 1411 1421 1428 1439 1462 1481 2765 2766 2935 2941 2943 3008 3009 3010 3050", "poses_and_their_eV_above_it_on_the_structures_mesh": [["Ru to 2 Ru and 2 Si", 0.0], ["Ru to 2 Ru and 2 Si; N to 1 Ru (×2)", 0.1], ["Ru to 2 Ru and 2 Si; N to 1 Ru", 0.18]], "structure_Å": "Ru1 0.00 0.00 1.61; C2 2.55 1.17 3.25; H3 3.30 0.84 2.49; H4 3.01 1.09 4.25; H5 2.32 2.22 3.04; N6 1.33 0.40 3.17; C7 1.25 -0.89 3.55; C8 2.35 -1.69 4.17; H9 1.95 -2.42 4.89; H10 3.08 -1.04 4.68; H11 2.89 -2.24 3.38; N12 0.06 -1.38 3.18; C13 -0.25 -2.79 3.25; H14 0.32 -3.39 2.50; H15 -0.03 -3.19 4.25; H16 -1.32 -2.93 3.04; Si(s) 1.27 1.14 -0.01; Si(s) -0.65 -1.57 -0.01; Ru(s) 1.95 -1.38 -0.14; Ru(s) -1.47 1.04 -0.05"}, "run_times": ["a search for a fragment's poses with the learned potential PET-MAD (80 atoms): 1,070 s on 16 vCPUs (Intel Xeon).", "relaxations with a learned potential, and not DFT (80 atoms): 31 s on one shared H100.", "rev-vdW-DF2 relaxation of a slab, 6 runs (64 to 80 atoms): 22 to 692 s each on 16 vCPUs (AMD EPYC, Intel Xeon).", "rev-vdW-DF2 single point on a slab, with a search for lower electronic states, 3 runs (64 to 80 atoms): 13 to 569 s each on 16 vCPUs (AMD EPYC, Intel Xeon).", "r²SCAN+rVV10 single point on a slab, with a search for lower electronic states, 2 runs (64 to 80 atoms): 79 to 121 s each on 16 vCPUs (AMD EPYC).", "optB88-vdW single point on a slab, with a search for lower electronic states, 2 runs (64 to 80 atoms): 22 to 81 s each on 16 vCPUs (AMD EPYC, Intel Xeon).", "RPBE single point on a slab, with a search for lower electronic states, 2 runs (64 to 80 atoms): 19 to 32 s each on 16 vCPUs (AMD EPYC).", "rev-vdW-DF2 force constants of an adsorbate by finite differences in the DFT code, 3 runs (80 atoms): 364 to 499 s each on 16 vCPUs (AMD EPYC)."]}